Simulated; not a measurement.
{"formula": "SrSiO3", "space_group": "Pna2_1", "property": "lattice thermal conductivity", "of": {"temperature_K": 600}, "method": {"name": "the phonons' Boltzmann equation with three-phonon, four-phonon and isotope scattering, and wave-like tunnelling between branches, on forces from r²SCAN", "program": "The DFT code, phono3py 4.13 and FourPhonon 1.3, with our own scripts for the force constants", "known_error": "In our test of r²SCAN near 300 K on 7 crystals with such strongly damped phonons, it was typically a factor of 1.4 from the measured value, and mostly too low."}, "notes": ["The crystal is taken as perfectly ordered, and any mixing of its elements on one kind of site, as in a solid solution, would usually lower the conductivity, and greatly if their masses differ widely.", "The conductivity is a mean over directions, for the perfect lattice as it is at 0 K, whether or not that survives to this temperature.", "The force constants were fitted to the forces in 70 randomly displaced supercells, with Born charges found by perturbation theory with r²SCAN.", "The strongest bonds set the cubic forces' share, which says little of a loosely held atom.", "The carriers' medians are weighted by the heat that each mode carries, and that of the free path needn't be the product of the other two. These medians follow whichever modes still carry the heat, so more scattering can raise them.", "The carriers' speed along a direction is only its part that way, and the figures that name no direction are of the mean.", "Branches are counted from the lowest at each wavevector.", "The phonons' mesh has 315 wavevectors, and a listed mode's share of the heat is that of all its equivalent wavevectors together. The modes nearest Γ also stand for the longer waves that the mesh misses, so their shares, and those of the lowest frequencies, depend on the mesh. The four-phonon rates are sampled at random, so the lifetime and share of a mode that is scattered mostly that way can be far off.", "Tunnelling between branches is in the conductivity, and is left out of the shares of the heat and of the medians.", "An element's sites are numbered in the order in which the structure lists them.", "Wavevectors q are in the reciprocal axes of the conventional cell.", "The remaining notes are on the crystal's structure and ground state.", "The gap in r²SCAN is typically 20 to 30% too narrow, by our tests."], "caution": "Some of these results are doubtful; see the notes after them.", "values": {"conductivity_W_per_m_K": 2.0, "conductivity_by_axis_W_per_m_K": {"a": 2.2, "b": 1.2, "c": 2.6}, "isotopically_pure_conductivity_W_per_m_K": 2.0, "conductivity_in_100_nm_grains_W_per_m_K": 1.7, "conductivity_by_axis_within_one_100_nm_grain_W_per_m_K": {"a": 1.8, "b": 1.1, "c": 2.2}, "frequency_below_which_heat_is_carried_in_100_nm_grains_cm-1": {"50%": 58, "90%": 505}, "percent_of_heat_by_the_lowest_three_branches_in_100_nm_grains": 51, "lattice_thermal_diffusivity_mm2_per_s": 0.94, "isochoric_heat_capacity_MJ_per_m3_K": 2.14, "heat_carriers": {"median_free_path_nm": 15, "median_speed_km_per_s": 2.8, "median_lifetime_ps": 4.5, "percent_of_heat_capacity_that_carries_half_the_heat": 0.87}, "heat_carriers_along_the_best_direction": {"median_speed_km_per_s": 2.4, "median_lifetime_ps": 3.3, "percent_of_heat_capacity_that_carries_half_the_heat": 0.68}, "heat_carriers_along_the_worst_direction": {"median_speed_km_per_s": 2.1, "median_lifetime_ps": 3.6, "percent_of_heat_capacity_that_carries_half_the_heat": 0.35}, "frequency_below_which_heat_is_carried_cm-1": {"50%": 52, "90%": 474}, "percent_of_heat_by_frequency_cm-1": {"0 to 100": 76, "100 to 200": 10, "200 to 300": 1, "300 to 400": 1, "400 to 500": 4, "500 to 600": 2, "600 to 700": 3, "over 700": 3}, "percent_of_heat_by_branch": {"1": 22, "2": 22, "3": 13, "4": 14, "5": 4, "6": 1, "7 to 60": 23}, "modes_that_carry_the_most_heat": [{"branch": 2, "at": "q = (0, 0, 1/9)", "equivalent_wavevectors": 2, "frequency_cm-1": 27, "speed_km_per_s": 3.4, "lifetime_ps": 33, "percent_of_heat": 3.9}, {"branch": 1, "at": "q = (1/7, 1/5, 0)", "equivalent_wavevectors": 4, "frequency_cm-1": 24, "speed_km_per_s": 3.1, "lifetime_ps": 23, "percent_of_heat": 3.2}, {"branch": 2, "at": "q = (0, 1/5, 1/9)", "equivalent_wavevectors": 4, "frequency_cm-1": 32, "speed_km_per_s": 3.2, "lifetime_ps": 18, "percent_of_heat": 2.9}, {"branch": 1, "at": "q = (1/7, 0, 0)", "equivalent_wavevectors": 2, "frequency_cm-1": 23, "speed_km_per_s": 3.0, "lifetime_ps": 34, "percent_of_heat": 2.8}, {"branch": 2, "at": "q = (1/7, 0, 0)", "equivalent_wavevectors": 2, "frequency_cm-1": 23, "speed_km_per_s": 3.1, "lifetime_ps": 29, "percent_of_heat": 2.6}, {"branch": 1, "at": "q = (0, 1/5, 1/9)", "equivalent_wavevectors": 4, "frequency_cm-1": 30, "speed_km_per_s": 3.2, "lifetime_ps": 14, "percent_of_heat": 2.3}, {"branch": 2, "at": "q = (1/7, 1/5, 1/9)", "equivalent_wavevectors": 8, "frequency_cm-1": 39, "speed_km_per_s": 2.9, "lifetime_ps": 8.8, "percent_of_heat": 2.0}, {"branch": 4, "at": "q = (1/7, 0, 0)", "equivalent_wavevectors": 2, "frequency_cm-1": 43, "speed_km_per_s": 5.6, "lifetime_ps": 6.0, "percent_of_heat": 1.9}], "heat_capacity_weighted_anharmonic_linewidth_percent_of_frequency": 5.3, "cubic_forces_at_classical_thermal_displacements_percent_of_harmonic": 19, "four_phonon_percent_of_heat_carrying_phonons_scattering": 23, "tunnelling_percent_of_conductivity": 20}, "structure": {"cell": {"a": 6.445, "b": 11.327, "c": 4.688}, "sites": [["Sr", "4a", 0.0908, 0.1326, 0], ["Si", "4a", 0.1404, 0.4682, 0.0655], ["O", "4a", 0.0793, 0.5028, 0.3993], ["O", "4a", 0.1659, 0.0527, 0.4878], ["O", "4a", 0.2066, 0.3327, 0.037]], "relaxed_in": "r²SCAN", "starting_structure": "a calculated one from the Alexandria database"}, "ground_state": {"method": "r²SCAN", "program": "dft", "energy_above_hull_meV_per_atom": 75, "magnetic_order": "none"}, "notes_on_the_results": {"notes": ["The conductivity would be 29% higher without four-phonon scattering, and 1% lower in the relaxation-time approximation.", "Our own correction for the longest sound waves, which phono3py's mesh samples poorly, gives 12% of the conductivity.", "The grains' walls are taken to scatter every phonon. The conductivity in grains includes 0.40 W/(m K) of tunnelling, which was calculated again with the walls' scattering added to the modes' widths. The values by axis within one grain include tunnelling.", "Tunnelling isn't calculated again for the mean values without four-phonon scattering and with one isotope of each element, but is held at 0.40 W/(m K).", "By the fitted force constants, the lowest optical mode at Γ is 20 cm⁻¹, moving the atoms mostly along c, with 59% of its kinetic energy on Sr, 26% on O (12% on O2 and 11% on O1) and 15% on Si; and the lowest mode of the waves that double the cell, at q = (0, 1/2, 0), is 14 cm⁻¹, moving the atoms mostly along c, with 56% of its kinetic energy on Sr, 28% on O (11% on O2 and 10% on O1) and 16% on Si. Under 40 cm⁻¹ the fit can be off by tens of cm⁻¹, and can hide a weak instability. A mode can be low because its atoms are heavy, so these shares needn't show which atom is held most loosely.", "At 600 K its phonons are strongly damped. Heat then also shifts their frequencies, which is left out, and can change the value by a third or more.", "In its harmonic spectrum, by frozen waves, a mode at Γ or on the zone's boundary is too soft, beside the calculation's noise, to be sure of its frequency or that it's real.", "The remaining notes are on the crystal's structure and ground state.", "The crystal lies 75 meV per atom above another structure of this formula, a measured one (COD 2006166) in space group C2/c."]}, "run_times": {"this_property": ["Drawing of randomly displaced supercells: 2 s on 4 vCPUs (Intel Xeon).", "r²SCAN single point, 62 runs: from 6 s (100 atoms, 2 k-points) to 35 s (100 atoms, 6 k-points) on 16 vCPUs, summing to 13 min.", "r²SCAN single point, 12 runs: from 28 s (60 atoms, 3 k-points) to 40 s (60 atoms, 4 k-points) on 4 vCPUs (Intel Xeon), summing to 6.6 min.", "r²SCAN DFPT permittivity and Born charges with their ground state (20 atoms, 30 k-points, further k-points of its own for the field's response): 16 s on 16 vCPUs (Intel Xeon).", "phono3py and FourPhonon, phonon Boltzmann transport with three-phonon scattering and randomly sampled four-phonon processes, after a fit of force constants to given forces (20 atoms, 315 three-phonon q-points): 6.5 min on 16 vCPUs (AMD EPYC).", "Together these used 5.8 vCPU-hours."]}}